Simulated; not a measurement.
{"formula": "Bi2TeO6", "space_group": "P2_1/c", "property": "point defect", "of": {"defect": "Bi vacancy"}, "method": {"name": "HSE06 supercell at one k-point, with the atoms held where r²SCAN left them after a search in PBEsol, and corrected for its size", "program": "VASP 6.6.1, with our DFT code for the band gap and the permittivities, and pydefect 0.10.1 for the correction", "known_error": "This sort of defect wasn't checked systematically, but donors' levels deeper than 0.1 eV were 0.3 eV from measured ones on average, and anion vacancies' 0.5 eV; it binds localised holes less deeply than our study in r²SCAN, by up to 2 eV in the widest gaps."}, "notes": ["Charges from +3 to −3 were calculated, in a supercell of 72 atoms whose images lie 10.9 Å apart. There, at one mean-value k-point, away from Γ, VASP relaxed 50 defect structures with PBEsol, and then, with r²SCAN, the best at each charge that the defect held. A relaxation stops, often at its first step in the second functional, once it is predicted to gain under 4 meV more in the first or 8 meV in the second, and that gain is counted. One that runs out of steps may have up to 50 meV left. The size correction (after Kumagai and Oba) uses a static permittivity of 11.3 to 17.4 by axis.", "Each charge's spin was chosen at a k-point that splits degenerate levels, and in PBEsol unless another came close there, so a higher one may be the true one. Only the nearest neighbours are listed, so longer bonds may be left out.", "In such a compound of Bi, HSE06's gap may be too wide as well as too narrow, and the levels' depths err with it.", "The remaining notes are on the crystal's structure and ground state.", "With spin–orbit coupling a gap in r²SCAN is usually too narrow, so it needn't be nearer the real one than the gap without."], "caution": "Some of these results are doubtful; see the notes after them.", "values": {"host_band_gap_eV": 4.92, "stable_charges": null, "transition_levels": [{"charges": "+2/+1", "above_valence_band_eV": null, "below_conduction_band_eV": null}, {"charges": "+1/0", "above_valence_band_eV": null, "below_conduction_band_eV": null}, {"charges": "0/-3", "above_valence_band_eV": null, "below_conduction_band_eV": null}]}, "structure": {"cell": {"a": 5.453, "b": 6.813, "c": 9.426, "beta": 123.48}, "sites": [["Bi", "4e", 0.2901, 0.1055, 0.7693], ["Te", "2a", 0, 0, 0], ["O", "4e", 0.1354, 0.0913, 0.2248], ["O", "4e", 0.2648, 0.7799, 0.0977], ["O", "4e", 0.3117, 0.1455, 0.0067]], "relaxed_in": "r²SCAN", "starting_structure": "a calculated one from the Open Quantum Materials Database"}, "ground_state": {"method": "r²SCAN", "program": "our DFT code", "energy_above_hull_meV_per_atom": 27, "magnetic_order": "none"}, "notes_on_the_results": {"notes": ["VASP then ran HSE06 on six of the defect's structures and on the perfect cell, with the atoms held. Those are the states that were stable in r²SCAN or might become so, and the hybrid hasn't tested any other charge. The valence-band top is the perfect cell's highest level, moved by r²SCAN's step from its k-point to the true top, and the gap of 4.9 eV is HSE06's by our DFT code. These values leave out spin–orbit coupling, which narrows the ground state's gap by 0.40 eV.", "As the Fermi level rises through the gap, the defect's charge seems to go from +2 to +1, then 0, then −3. (+2/+1) isn't settled, and came out 0.59 eV above the valence-band top and 4.32 eV below the conduction-band bottom. (+1/0) isn't settled, and came out 1.47 eV above the valence-band top and 3.45 eV below the conduction-band bottom. (0/−3) isn't settled: at a charge of −1, a further hole may well be held like the one before it, but this method can't show by how much. The charge of 0 may not be stable at all, since the state at a charge of −1 may lie lower.", "Counting from the valence-band top, the study from r²SCAN's energies, in the same gap, has (+2/+1) at 0.61 eV; (+1/0) at 1.41 eV; (0/−2) unsettled at 1.69 eV; (−2/−3) at 2.05 eV. That study's energy at a charge of −2 isn't plain r²SCAN's, whose self-interaction tends to spread a carrier. The trapped hole's energy is taken from its orbital, as calculated in the same structure without that carrier. Not all of that study's levels are settled.", "At a charge of −3, its 3 nearest O (at first 2.18 Å away) move by 0.2 to 0.6 Å outwards. At a charge of 0, with one unpaired electron and 97% of the atoms' spin on two O, one O atom nearby moves 1.7 Å, and then has 1 O at 1.31 Å. At a charge of +1, with two unpaired electrons and 97% of the atoms' spin on two O, one O atom nearby moves 1.5 Å towards the site, and then has 1 O at 1.22 Å, while one other O atom moves 0.9 Å towards the site. At a charge of +2, with one unpaired electron and 94% of the atoms' spin on three O, one O atom nearby moves 2.4 Å, into the empty site, and then has 2 O at 1.35 to 1.37 Å.", "At a charge of +2, HSE06 leaves a force of 1.7 eV/Å, net of any in the perfect cell, on an atom, so that state might gain up to some tenths of an eV by relaxing. With self-interaction taken out, the study in r²SCAN traps a hole 2.05 eV from the valence-band top, at a charge of −2. Methods can differ by half an eV or more on such a carrier, even on one structure.", "At a charge of +1 at least one starting structure didn't settle, or rearranged the whole cell, and is left out. At a charge of −1 or above, the vacancy's holes can bond the anions around it in many ways. So further starting structures brought those anions together, or moved one towards the empty site. The most promising new structures, if any, were also relaxed in r²SCAN, and count where it finds them clearly lower. A still lower one isn't ruled out.", "These further numbers aren't settled. By HSE06's own states, at +3, +2, +1, 0, −2 and −3, (0/−3) lies 1.93 eV above the valence-band top.", "The study in r²SCAN has these doubts, which the hybrid hasn't tested. With the Fermi level at the conduction-band bottom, Te on Bi's site and a distant vacancy of Te together cost 5.6 eV less, so there this vacancy may turn into such a pair.", "The remaining notes are on the crystal's structure and ground state.", "The crystal's relaxation moved far from the starting structure.", "The crystal lies 27 meV per atom above another structure of this formula, one from our own calculations in space group P2_1/c too but with its atoms arranged differently.", "Another structure of this formula, one from the Materials Project in space group Cmce, lies 19 meV per atom below the crystal.", "Without spin–orbit coupling, a wide gap in r²SCAN of an oxide of Bi is typically within about 10% of the measured edge of absorption."]}, "run_times": {"this_property": ["Our DFT code, r²SCAN single point (18 atoms, 36 k-points): 10 s on 4 vCPUs (AMD EPYC).", "Our DFT code, HSE06 single point with band energies (18 atoms, 24 k-points, bands at 3 k-points): 87 s on 16 vCPUs (AMD EPYC).", "Our DFT code, r²SCAN single point with band energies (18 atoms, 72 k-points, bands at 4 k-points): 21 s on 4 vCPUs (AMD EPYC).", "Our DFT code, r²SCAN DFPT Γ-point phonons, permittivity and Born charges with their ground state (18 atoms, 36 k-points, further k-points of its own for the field's response): 46 s on 16 vCPUs (AMD EPYC).", "pydefect, finite-size charge corrections, 68 runs: 2 to 3 s each on 4 vCPUs, summing to 2.6 min.", "Its runs, timed or not, include those on the perfect crystal, and the semilocal search for the defect's structures."]}}